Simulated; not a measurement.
{"material": "amorphous SiO₂/largely crystalline HfO₂ with an oxide layer of 50% Ga and 50% Sn, at 3.6×10¹⁴ cations/cm²", "family": "thinner and thicker dipole layers between amorphous silica and largely crystalline hafnia", "design": {"dopant": "Sn", "codopant": "Ga", "share": 50, "cations": 4}, "added_cations_1e14_per_cm2": {"Ga": 1.81, "Sn": 1.81}, "method": "Learned potentials made this structure. NEP89 quenched the two films, and PET-MAD relaxed them, and then, with every mass set to 25 u, melted the middle of the stack at 5000 K, held it at 3200 K for 4.5 ps, cooled it to 1400 K in 9 ps and then to 100 K, and relaxed it. r²SCAN at 500 eV (PAW, Γ point, dipole correction) then relaxed it for up to 12 steps, towards 0.12 eV/Å. Atoms tagged 0 stayed where the potentials put them, and those tagged 2 moved as one body. The undoped stacks' and crystalline oxides' values were calculated beforehand in the DFT code, with the same PAW files. A threshold shift is the vacuum step of a blank, which is the same stack with a layer of HfO₂, less this stack's. The blank's layer has as many cations as this one. What HSE06 adds to the blank is taken from a blank with eight. No cell was tested for whether bonds still join the silica to the hafnia.", "check_against_measurements": "At this dose the method failed its check. With La, Al and Y, mean shifts from the blank were 0.165 V off, where predicting no shift gives 0.166, though the three came out in the measured order. From the stack with no layer, which wasn't the check's zero, they were 0.05 V off. The measured values were interpolated or scaled from other doses, and the other elements and quantities are unchecked at this one. No measured shift was compared for Ga. No measured shift was compared for Sn.", "limits": "There is no silicon channel, gate metal or fixed charge, and the layer was put at the interface by hand. The potentials have no explicit long-range electrostatics. PET-MAD's energies favour large dipoles more than r²SCAN's do, so it probably exaggerates differences between layers. The slab's free faces can set its gap. The melt's height is fixed by an assumed volume for each oxide, which the added thickness mostly repeats.", "note": "This is one small glass. Its step scatters from glass to glass by 0.6 to 1.2 V, depending on the layer, so only the mean of many is a prediction. A state's shares are as the DFT code divides it among the atoms, and another division would give other shares.", "zero_of_the_shifts": "The blank only adds HfO₂ to HfO₂, which should shift nothing, yet its vacuum step lies 0.21 ± 0.05 V from that of the stack with no layer, for an unknown cause. So the zero of these shifts is unsure by about that much, and those from the blank were mostly more negative than the measured ones.", "threshold_shift_of_all_cells_V": {"mean": 0.028, "standard_error": 0.079, "cells": 119, "mean_from_the_stack_with_no_layer": 0.277}, "r2SCAN": {"vacuum_step_hafnia_less_silica_eV": -2.401, "slab_gap_eV": 3.916, "highest_filled_state_shares": {"O": 0.96, "Si": 0.01, "Hf": 0.01, "Sn": 0.02, "Ga": 0.0}, "lowest_empty_state_shares": {"O": 0.56, "Si": 0.01, "Hf": 0.22, "Sn": 0.21, "Ga": 0.01}, "threshold_shift_V": 1.484, "largest_force_left_eV_per_angstrom": 0.101, "dopants": {"Ga": {"effective_coordination_number": 5.03, "oxygen_bond_angstrom": 1.951, "share_of_its_oxygens_on_Si": 0.0, "share_of_its_oxygens_on_Hf": 1.0}, "Sn": {"effective_coordination_number": 4.95, "oxygen_bond_angstrom": 2.033, "share_of_its_oxygens_on_Si": 0.3, "share_of_its_oxygens_on_Hf": 0.7}}, "Si_O_Si_bridges": 45, "oxygens_on_one_Si": 6, "O_O_bonds": 0}, "structure_from_the_learned_potentials": {"cell_angstrom": [10.5, 10.5, 28.0], "elements": "O Si O O O O O O Si Si O O O Si O O O Si O O Si O O O Si Si O Si Si Si Si O O O O O O Si Si O Si O Si O O O O O Si Si O O O Si O O O Si O O Si O Si O O Si Si O O O O O Hf O O O Hf O O O O O O O O O Hf O Hf O O O O O O O Hf O O O O O Hf O Hf O O O Hf O Hf Hf Hf O O O Hf O Hf Hf O O O Hf Hf O Hf O Hf O O Hf O O O Hf O Hf Hf Hf O Hf O O O Sn O O O O O O Ga Ga Sn", "tags": "11000011000111110101000110110001100010001001010111000100100101010110100021211122221122221212212211122111121222221212111121122122212211111212211111111111111", "positions_angstrom": [[0.777, 4.976, 11.939], [0.852, 1.03, 9.612], [7.84, 9.416, 5.956], [8.157, 5.403, 7.745], [1.144, 0.239, 6.203], [3.814, 4.537, 5.943], [7.261, 9.062, 10.582], [6.971, 0.981, 9.832], [5.002, 1.686, 6.478], [2.759, 5.348, 6.906], [5.724, 2.92, 5.732], [4.866, 0.383, 13.42], [4.923, 10.183, 10.618], [4.129, 0.102, 11.977], [7.049, 3.148, 15.14], [6.395, 8.704, 13.124], [7.448, 3.324, 9.254], [9.69, 5.04, 11.645], [1.737, 1.59, 8.325], [3.142, 9.369, 12.27], [8.158, 5.497, 6.118], [0.932, 2.723, 6.005], [3.029, 6.828, 6.324], [9.367, 4.938, 10.073], [9.932, 7.917, 11.831], [9.995, 9.21, 9.008], [9.867, 8.278, 10.281], [2.181, 2.622, 11.66], [6.322, 9.556, 6.522], [4.019, 7.942, 6.94], [8.679, 4.283, 8.796], [5.058, 5.491, 10.372], [9.223, 6.522, 12.124], [1.177, 5.092, 6.805], [6.14, 9.698, 8.14], [0.122, 8.522, 5.96], [3.246, 1.414, 11.666], [4.744, 5.787, 8.802], [5.435, 4.437, 6.187], [9.903, 0.354, 9.058], [6.271, 10.202, 13.857], [5.652, 0.36, 5.862], [0.051, 3.935, 6.583], [5.272, 4.452, 12.958], [9.838, 3.474, 7.977], [5.309, 2.931, 10.587], [8.956, 8.503, 7.996], [1.299, 10.323, 10.652], [1.564, 9.65, 12.142], [6.224, 2.328, 9.391], [4.578, 7.365, 8.377], [5.369, 8.294, 6.108], [9.338, 4.465, 5.629], [7.554, 9.364, 12.155], [8.583, 6.984, 5.718], [2.973, 9.179, 6.849], [0.996, 2.351, 10.573], [1.333, 9.26, 6.807], [5.412, 1.902, 8.024], [3.129, 3.961, 11.556], [9.041, 8.372, 6.374], [7.354, 0.373, 12.792], [1.845, 1.586, 6.705], [9.041, 9.003, 12.604], [5.596, 4.886, 7.749], [4.754, 4.226, 11.419], [6.28, 10.04, 9.725], [3.397, 1.702, 6.296], [0.949, 8.149, 12.294], [3.217, 5.222, 8.489], [0.969, 8.95, 8.363], [6.674, 5.241, 5.488], [6.43, 7.738, 22.085], [4.977, 5.918, 16.569], [10.386, 5.999, 22.459], [10.421, 5.243, 14.694], [7.827, 9.705, 17.016], [9.337, 2.432, 18.764], [2.328, 9.495, 22.506], [5.133, 9.487, 22.455], [2.647, 4.24, 20.682], [10.427, 4.251, 20.495], [3.538, 8.106, 16.844], [6.267, 9.26, 18.128], [2.329, 5.99, 22.5], [7.903, 0.741, 20.694], [6.429, 0.738, 22.082], [7.575, 9.492, 22.512], [0.241, 4.021, 18.386], [10.434, 0.742, 20.498], [8.759, 4.001, 12.473], [10.379, 2.503, 22.449], [2.652, 0.74, 20.691], [1.005, 0.09, 13.319], [5.184, 7.732, 20.497], [7.905, 7.745, 20.701], [0.747, 1.355, 14.821], [4.536, 3.483, 16.452], [6.863, 1.169, 17.622], [5.176, 4.237, 20.489], [2.323, 2.494, 22.501], [1.357, 2.24, 18.277], [5.124, 0.641, 18.403], [9.151, 9.576, 18.83], [5.517, 4.557, 14.998], [10.435, 7.756, 20.506], [3.673, 0.73, 17.04], [7.899, 4.246, 20.689], [3.767, 5.989, 20.972], [7.57, 2.492, 22.5], [9.017, 5.995, 20.985], [1.179, 4.244, 22.079], [2.779, 6.142, 16.653], [5.182, 0.734, 20.494], [1.225, 9.402, 18.566], [5.132, 5.983, 22.451], [5.005, 7.688, 18.316], [9.529, 2.406, 15.03], [10.34, 7.852, 18.361], [7.994, 5.832, 17.279], [5.128, 2.49, 22.448], [6.744, 10.085, 15.378], [7.404, 5.588, 15.288], [1.185, 7.745, 22.089], [1.18, 0.744, 22.083], [3.837, 6.023, 18.832], [3.768, 9.491, 20.977], [7.575, 5.988, 22.51], [9.012, 2.495, 20.975], [3.944, 9.47, 18.931], [10.385, 9.503, 22.47], [3.763, 2.491, 20.971], [4.234, 2.57, 18.819], [1.072, 7.048, 17.087], [9.232, 0.651, 16.781], [8.178, 2.47, 16.816], [9.363, 4.251, 16.912], [6.425, 4.239, 22.077], [0.124, 0.626, 18.296], [9.021, 9.495, 20.989], [2.653, 7.743, 20.694], [5.159, 4.429, 18.25], [2.025, 4.521, 17.581], [9.507, 5.954, 18.821], [3.007, 5.465, 14.748], [8.754, 4.204, 14.416], [1.458, 2.715, 13.129], [6.534, 6.329, 18.536], [1.983, 2.712, 15.505], [1.184, 0.137, 16.387], [7.008, 3.969, 17.759], [8.69, 7.807, 17.01], [2.906, 2.556, 17.083], [2.6, 9.669, 17.28], [1.519, 4.62, 13.776]]}, "structure_after_r2SCAN": {"cell_angstrom": [10.5, 10.5, 28.0], "elements": "O Si O O O O O O Si Si O O O Si O O O Si O O Si O O O Si Si O Si Si Si Si O O O O O O Si Si O Si O Si O O O O O Si Si O O O Si O O O Si O O Si O Si O O Si Si O O O O O Hf O O O Hf O O O O O O O O O Hf O Hf O O O O O O O Hf O O O O O Hf O Hf O O O Hf O Hf Hf Hf O O O Hf O Hf Hf O O O Hf Hf O Hf O Hf O O Hf O O O Hf O Hf Hf Hf O Hf O O O Sn O O O O O O Ga Ga Sn", "tags": "11000011000111110101000110110001100010001001010111000100100101010110100021211122221122221212212211122111121222221212111121122122212211111212211111111111111", "positions_angstrom": [[0.724, 4.87, 11.944], [0.808, 1.064, 9.585], [7.84, 9.416, 5.956], [8.157, 5.403, 7.745], [1.144, 0.239, 6.203], [3.814, 4.537, 5.943], [7.161, 9.06, 10.606], [6.918, 0.98, 9.867], [5.002, 1.686, 6.478], [2.759, 5.348, 6.906], [5.724, 2.92, 5.732], [4.814, 0.745, 13.153], [4.802, 10.19, 10.513], [4.006, 0.265, 11.808], [6.781, 3.433, 14.982], [6.191, 8.936, 13.117], [7.448, 3.324, 9.254], [9.659, 5.04, 11.59], [1.737, 1.59, 8.325], [3.043, 9.59, 12.348], [8.158, 5.497, 6.118], [0.932, 2.723, 6.005], [3.029, 6.828, 6.324], [9.388, 4.997, 10.019], [9.867, 7.955, 11.866], [9.995, 9.21, 9.008], [9.797, 8.37, 10.331], [2.079, 2.749, 11.49], [6.322, 9.556, 6.522], [4.019, 7.942, 6.94], [8.679, 4.283, 8.796], [5.082, 5.543, 10.356], [9.236, 6.519, 12.096], [1.177, 5.092, 6.805], [6.14, 9.698, 8.14], [0.122, 8.522, 5.96], [3.12, 1.52, 11.355], [4.744, 5.787, 8.802], [5.435, 4.437, 6.187], [9.903, 0.354, 9.058], [6.144, 10.505, 13.682], [5.652, 0.36, 5.862], [0.051, 3.935, 6.583], [5.088, 4.553, 12.863], [9.838, 3.474, 7.977], [5.297, 2.966, 10.565], [8.956, 8.503, 7.996], [1.258, 10.356, 10.62], [1.456, 9.746, 12.13], [6.216, 2.337, 9.386], [4.578, 7.365, 8.377], [5.369, 8.294, 6.108], [9.338, 4.465, 5.629], [7.457, 9.4, 12.164], [8.583, 6.984, 5.718], [2.973, 9.179, 6.849], [0.822, 2.415, 10.507], [1.333, 9.26, 6.807], [5.412, 1.902, 8.024], [3.051, 4.04, 11.314], [9.041, 8.372, 6.374], [7.368, 0.468, 12.678], [1.845, 1.586, 6.705], [8.876, 8.91, 12.699], [5.596, 4.886, 7.749], [4.668, 4.268, 11.314], [6.218, 10.047, 9.714], [3.397, 1.702, 6.296], [0.883, 8.231, 12.323], [3.217, 5.222, 8.489], [0.969, 8.95, 8.363], [6.674, 5.241, 5.488], [6.117, 8.057, 21.844], [4.725, 6.258, 16.392], [10.074, 6.319, 22.218], [10.245, 5.449, 14.55], [7.555, 10.012, 16.849], [9.046, 2.752, 18.534], [2.015, 9.815, 22.265], [4.82, 9.806, 22.214], [2.334, 4.56, 20.441], [10.115, 4.57, 20.254], [3.263, 8.423, 16.606], [5.954, 9.574, 17.905], [2.016, 6.309, 22.259], [7.59, 1.06, 20.454], [6.116, 1.058, 21.841], [7.262, 9.811, 22.271], [-0.079, 4.348, 18.144], [10.121, 1.062, 20.258], [8.62, 4.065, 12.369], [10.066, 2.822, 22.208], [2.34, 1.06, 20.45], [0.733, 0.179, 13.223], [4.871, 8.052, 20.256], [7.593, 8.065, 20.46], [0.451, 1.566, 14.59], [4.226, 3.791, 16.281], [6.598, 1.475, 17.496], [4.863, 4.556, 20.248], [2.01, 2.814, 22.26], [1.06, 2.566, 18.071], [4.821, 0.95, 18.167], [8.857, 9.889, 18.612], [5.244, 4.846, 14.838], [10.123, 8.076, 20.265], [3.376, 1.065, 16.796], [7.587, 4.566, 20.448], [3.454, 6.309, 20.731], [7.257, 2.811, 22.26], [8.705, 6.315, 20.744], [0.866, 4.563, 21.838], [2.509, 6.462, 16.448], [4.869, 1.053, 20.253], [0.928, 9.722, 18.345], [4.819, 6.302, 22.21], [4.726, 7.992, 18.077], [9.269, 2.655, 14.83], [10.054, 8.163, 18.112], [7.685, 6.142, 17.062], [4.815, 2.81, 22.207], [6.505, 10.504, 15.234], [7.148, 5.884, 15.071], [0.872, 8.065, 21.848], [0.867, 1.064, 21.842], [3.52, 6.349, 18.594], [3.456, 9.81, 20.736], [7.262, 6.308, 22.269], [8.7, 2.815, 20.734], [3.626, 9.79, 18.686], [10.072, 9.823, 22.229], [3.45, 2.81, 20.73], [3.911, 2.878, 18.603], [0.799, 7.388, 16.859], [8.963, 0.936, 16.572], [7.876, 2.748, 16.603], [9.041, 4.552, 16.667], [6.112, 4.559, 21.836], [-0.159, 0.951, 18.084], [8.709, 9.815, 20.748], [2.341, 8.062, 20.453], [4.876, 4.745, 18.057], [1.705, 4.866, 17.38], [9.216, 6.261, 18.573], [2.843, 5.644, 14.607], [8.523, 4.492, 14.272], [1.508, 2.716, 13.033], [6.244, 6.631, 18.348], [1.55, 3.084, 15.382], [0.919, 0.45, 16.184], [6.705, 4.282, 17.546], [8.392, 8.115, 16.789], [2.61, 2.88, 16.905], [2.323, 9.974, 17.057], [1.352, 4.593, 13.849]]}, "run_times": ["melt and quench of 2 cells with the learned potential PET-MAD, 64 runs (155 atoms): 1,915 to 4,981 s each on 4 vCPUs (AMD EPYC, Intel Xeon).", "r²SCAN relaxation, 128 runs (155 atoms): 108 to 999 s each on 16 vCPUs (AMD EPYC, Intel Xeon).", "HSE06 single point, 4 runs (155 atoms): 549 to 798 s each on 16 vCPUs (AMD EPYC, Intel Xeon)."]}